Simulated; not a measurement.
{"formula": "SrSi7N10", "space_group": "Pc", "property": "Bader charges", "method": {"name": "r²SCAN, with Bader's analysis of the density", "program": "our DFT code", "known_error": "In our tests on over 100 crystals, our DFT code's and VASP's mean charges of an element differed by 0.01 e in the median, and by about 0.3 e at most, in perchlorates, where our DFT code's match a calculation with all the electrons."}, "notes": ["Sites are numbered by element in the order of the structure's list, and are given only where an element's atoms differ by 0.05 e or more.", "A Bader charge is not an oxidation state: in a salt it's usually smaller, and in an alloy it also counts how the atoms share the space.", "Our own script averages the atoms' charges, and gives any maximum of the density on a bond between two like atoms of a non-metal or metalloid to those atoms.", "The remaining notes are on the crystal's structure and ground state.", "The gap in r²SCAN is typically 20 to 30% too narrow, by our tests."], "values": {"mean_charges_e": {"Sr": 1.65, "Si": 3.2, "N": -2.41}, "charges_of_unlike_sites_e": {"N1": -2.42, "N2": -2.35, "N3": -2.42, "N4": -2.42, "N5": -2.42, "N6": -2.43, "N7": -2.41, "N8": -2.42, "N9": -2.34, "N10": -2.42}, "mean_basin_volumes_Å3": {"Sr": 20.3, "Si": 3.2, "N": 17.0}}, "structure": {"cell": {"a": 6.835, "b": 6.729, "c": 9.61, "beta": 106.12}, "sites": [["Sr", "2a", 0.0051, 0.0504, 0.0054], ["Si", "2a", 0.1015, 0.3761, 0.3556], ["Si", "2a", 0.2853, 0.3655, 0.6721], ["Si", "2a", 0.4121, 0.0258, 0.3372], ["Si", "2a", 0.467, 0.3708, 0.9773], ["Si", "2a", 0.5972, 0.0267, 0.649], ["Si", "2a", 0.6548, 0.3805, 0.2811], ["Si", "2a", 0.8419, 0.395, 0.5913], ["N", "2a", 0.0634, 0.3821, 0.532], ["N", "2a", 0.2037, 0.156, 0.3334], ["N", "2a", 0.2472, 0.416, 0.8404], ["N", "2a", 0.3826, 0.1317, 0.6879], ["N", "2a", 0.4524, 0.4618, 0.1412], ["N", "2a", 0.5044, 0.1175, 0.9931], ["N", "2a", 0.632, 0.1297, 0.3006], ["N", "2a", 0.6644, 0.4986, 0.4406], ["N", "2a", 0.7952, 0.1659, 0.6437], ["N", "2a", 0.8719, 0.422, 0.2263]], "relaxed_in": "r²SCAN", "starting_structure": "a calculated one from the Materials Project"}, "ground_state": {"method": "r²SCAN", "program": "our DFT code", "energy_above_hull_meV_per_atom": 16, "magnetic_order": "none"}, "run_times": {"this_property": ["Our DFT code, r²SCAN single point with Bader charges (36 atoms, 90 k-points): 39 s on 16 vCPUs (AMD EPYC)."]}}